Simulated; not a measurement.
{"formula": "K4Nb2S11", "space_group": "Pca2_1", "property": "relaxed structure and ground state", "method": {"name": "PBE0", "program": "dft", "in_general": "The crystal is relaxed with density functional theory in a plane-wave PAW code, using PBE0, a hybrid functional with a quarter of exact exchange, with spin. DFT starts from a learned potential's guess (PET-MAD or PET-OMat) where that lies near the starting structure, and from the starting structure too where the guess goes far. A few collinear magnetic orders are tried wherever a moment survives, and the relaxation keeps the starting symmetry unless such an order lowers it. All this is at 0 K, for perfectly ordered crystals, without zero-point energy, spin–orbit coupling, a Hubbard U or long-range dispersion forces. Here r²SCAN relaxes each crystal first and searches its magnetic orders. PBE0 then relaxes it again on a coarser k-mesh, and its energy is corrected to the usual mesh by the change that r²SCAN shows between the two. In HSE06, where we tested it, that leaves an error of about 2 meV per atom in an insulator, and up to 20 in a metal. Where both functionals give a crystal no moments and a gap of over 0.15 eV, and r²SCAN shows that the coarser mesh displaces its structure, that is corrected in the same way.", "caveats": ["Here k is in the reciprocal axes of the conventional cell. PBE0 is meant for wide gaps. In our tests, those that it put under 5 eV were 0.5 eV too wide on average, though ZnO's and AgCl's were a little too narrow."]}, "structure": {"cell": {"a": 13.411, "b": 7.534, "c": 18.294}, "sites": [["K", "4a", 0.0391, 0.2168, 0], ["K", "4a", 0.0904, 0.1853, 0.2955], ["K", "4a", 0.2154, 0.7944, 0.1477], ["K", "4a", 0.2262, 0.6683, 0.8947], ["Nb", "4a", 0.0563, 0.2584, 0.7407], ["Nb", "4a", 0.1173, 0.1981, 0.5569], ["S", "4a", 0.0176, 0.4643, 0.6396], ["S", "4a", 0.0158, 0.0285, 0.6474], ["S", "4a", 0.0449, 0.7584, 0.9997], ["S", "4a", 0.0666, 0.3927, 0.4528], ["S", "4a", 0.0872, 0.7454, 0.3016], ["S", "4a", 0.0951, 0.5738, 0.7255], ["S", "4a", 0.1531, 0.0172, 0.7958], ["S", "4a", 0.1731, 0.2583, 0.8469], ["S", "4a", 0.1833, 0.9704, 0.4964], ["S", "4a", 0.2413, 0.3986, 0.0753], ["S", "4a", 0.2361, 0.2247, 0.6605]], "relaxed_in": "PBE0", "starting_structure": "a measured one from the Crystallography Open Database", "before_relaxation": {"space_group": "Pca2_1", "cell": {"a": 13.107, "b": 7.471, "c": 17.966}, "sites": [["K", "4a", 0.0452, 0.2098, 0], ["K", "4a", 0.0868, 0.179, 0.2975], ["K", "4a", 0.2196, 0.805, 0.1467], ["K", "4a", 0.2297, 0.6535, 0.8939], ["Nb", "4a", 0.0589, 0.259, 0.7413], ["Nb", "4a", 0.1165, 0.2082, 0.5527], ["S", "4a", 0.0139, 0.4718, 0.6401], ["S", "4a", 0.019, 0.0261, 0.6455], ["S", "4a", 0.0513, 0.7569, 0.9962], ["S", "4a", 0.0571, 0.4064, 0.4484], ["S", "4a", 0.084, 0.744, 0.3036], ["S", "4a", 0.0963, 0.5806, 0.7279], ["S", "4a", 0.1587, 0.0143, 0.7973], ["S", "4a", 0.179, 0.2597, 0.8488], ["S", "4a", 0.1853, 0.9848, 0.4884], ["S", "4a", 0.2408, 0.4174, 0.0695], ["S", "4a", 0.2427, 0.2385, 0.656]]}}, "values": {"volume_Å3_per_atom": 27.18, "density_g_per_cm3": 2.5, "formation_energy_eV_per_atom": -1.028, "band_gap_eV": 3.05, "least_direct_gap_eV": 3.05, "magnetic_order": "none"}, "measured": ["Measured at 293 K: a = 13.107 Å, b = 7.471 Å and c = 17.966 Å (European Journal of Solid State and Inorganic Chemistry 33, 527, 1996; COD 4030817). The relaxed volume is 5.1% larger. In the measured cell, the relaxed fractional coordinates put every atom within 0.17 Å of its measured place."], "notes_on_the_results": {"notes": ["Relaxed K₄Nb₂S₁₁: space group Pca2_1, 68 atoms in the primitive cell, 27.18 Å³ per atom, 2.50 g/cm³", "Neighbours: K1 has 7 S at 3.30 to 3.59 Å [2 more S at 4.02 to 4.08 Å]. K2 has 8 S at 3.29 to 3.67 Å [4 more S at 4.15 to 4.22 Å]. K3 has 9 S at 3.28 to 3.69 Å [1 more S at 4.01 Å]. K4 has 8 S at 3.08 to 3.89 Å [1 more S at 4.09 Å]. Nb1 and Nb2 have 7 S (6 at 2.22 to 2.50 and 1 at 2.83 to 2.85 Å) [distorted NbS₇ pentagonal bipyramid]. S1 and S11 have 1 S at 2.06 Å, 2 Nb (1 at 2.47 to 2.48 and 1 at 2.83 to 2.85 Å) and 2 K at 3.31 to 3.69 Å. S2 has 2 Nb at 2.49 Å (89° apart) and 3 K (1 at 3.35, 1 at 3.38 and 1 at 3.46 Å). S3, S4, S6 and S8 have 1 S at 2.06 to 2.07 Å, 1 Nb at 2.44 to 2.50 Å (S–S–Nb 64 to 67°) and 3 K at 3.17 to 3.63 Å. S5 and S9 have 1 Nb at 2.22 to 2.23 Å and 3 K at 3.08 to 3.36 Å. S7 has 1 S at 2.06 Å, 1 Nb at 2.45 Å (S–S–Nb 67°) and 4 K at 3.34 to 3.67 Å. S10 has 1 S at 2.06 Å, 1 Nb at 2.45 Å (S–S–Nb 66°) and 3 K (1 at 3.28, 1 at 3.34 and 1 at 3.89 Å). The shortest Nb–Nb distance is 3.49 Å and K–Nb 3.91 Å.", "Formation energy: −1.028 eV per atom, from bcc K (space group Im-3m), bcc Nb (space group Im-3m) and orthorhombic S₈ (space group Fddd).", "Magnetism: no moments.", "r²SCAN had relaxed the crystal to 26.47 Å³ per atom.", "Band gap (PBE0): 3.05 eV, direct, at the zone-boundary point k = (0, 0.5, 0). The conduction bands are as low at a point near k = (0.22, 0.5, 0), to within 0.01 eV. On this structure r²SCAN's gap is 1.68 eV, and direct. Here k is in the reciprocal axes of the conventional cell. PBE0 is meant for wide gaps. In our tests, those that it put under 5 eV were 0.5 eV too wide on average, though ZnO's and AgCl's were a little too narrow."]}, "run_times": {"this_calculation": ["The learned potential PET-MAD, first guess at the structure, which DFT may not use (68 atoms): 13 s on 4 vCPUs (Intel Xeon).", "r²SCAN single point, 3 runs (68 atoms): from 65 s (30 k-points) to 1.8 min (6 k-points, spin-polarised) on 16 vCPUs, summing to 4.2 min.", "r²SCAN single point (68 atoms, 4 k-points): 31 s on 4 vCPUs (AMD EPYC).", "r²SCAN relaxation (68 atoms, 6 k-points, 8 steps): 77 s on 16 vCPUs (Intel Xeon).", "PBE0 relaxation (68 atoms, 4 k-points, 8 steps): 8.0 min on 32 vCPUs (Intel Xeon).", "r²SCAN single point with band energies, 3 runs (68 atoms, 6 k-points): from 47 s (bands at 15 k-points) to 75 s (bands at 29 k-points) on 16 vCPUs (AMD EPYC), summing to 3.1 min.", "PBE0 single point with band energies (68 atoms, 4 k-points, bands at 1 k-point): 4.5 min on 32 vCPUs (Intel Xeon).", "Together these used 9.0 vCPU-hours."]}}